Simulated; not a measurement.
{"material": "amorphous B₀.₈Y₀.₂O₁.₅ on GaN", "family": "amorphous insulators on GaN and silicon carbide", "design": {"channel": "GaN", "host": "B", "guest": "Y", "share": 0.2, "nitrogen": 0}, "what": "one periodic stack of amorphous B₀.₈Y₀.₂O₁.₅ and GaN(0001), with two interfaces", "formula": "Ga120Y10B40H18N120O84", "method": "Quenched from the melt with the learned potential PET-MAD, and partly relaxed in r²SCAN with the channel's inner planes held. The barriers use this stack's line-up, HSE06 edges for the channel, and dielectric-dependent PBE0 edges for the vibrating glass. The channel is two mirrored halves, whose backs are capped with hydrogen and face each other across a gap.", "check_against_measurements": {"summary": "Barriers for holes were compared with 18 photoemission values from three groups, mostly of simple oxides on GaN. A change of insulator within one group's values was 0.63 eV off, against 1.03 eV for predicting no change, but among the metal oxides alone it was hardly better than predicting no change. Barriers for electrons failed the same check (1.6 eV off, no better than no change), and oxynitrides, the interface's own dipole and the other properties are unchecked.", "properties": {"barrier for holes": {"bar": "missed, with an error in a change of 0.63 eV, where 0.5 was allowed and predicting no change gives 1.03", "least_change_taken_as_resolved": "0.65 eV"}}, "failed": {"barrier for electrons": "an error in a change of 1.63 eV, against a bar of 0.50 and 1.60 for predicting no change"}}, "known_limit": "Against 12 measured cases on GaN and SiC, ten of this method's conduction edges were within about 0.8 eV, as often high as low. MgO's was about 3 eV too low, and that of an oxide of Al and Ti 1.5 eV too high. So a change in the barrier for electrons between insulators was no better than predicting none.", "caveats": ["By our own rule, a cell is partly crystallised if its cations' strongest Bragg peak is over half a perfect crystal's. Glassy ones have 0.15 to 0.4 of it, and some lie between.", "The hybrid's gaps of these glasses can miss those of real films by about 2 eV either way. Silica's is 9.9 eV against a measured 8.9 (Afanas'ev and Stesmans, 2000), and MgO's barriers on GaN are 2.3 eV for holes and 0.1 for electrons, against a measured 1.2 and 2.8 (Supardan and colleagues, 2019)."], "quench_ps": 13.8, "partly_crystallised": false, "strongest_bragg_peak_of_the_cations": 0.145, "barriers_ev": {"electrons": 4.252, "holes": 1.028}, "r2scan_gap_at_one_k_point_ev": 1.103, "largest_force_left_ev_angstrom": 0.117, "structure_from_learned_potential": {"lattice_angstrom": [[9.567, 5.524, 0.0], [-9.567, 5.524, 0.0], [0.0, 0.0, 47.077]], "sites_fractional": [["Ga", 0.9942, 0.4962, 0.5949], ["Ga", 0.1671, 0.8371, 0.5947], ["Ga", 0.9956, 0.9949, 0.5983], ["Ga", 0.1635, 0.3351, 0.595], ["Ga", 0.3279, 0.6625, 0.5962], ["Ga", 0.3423, 0.1708, 0.5964], ["Ga", 0.493, 0.4976, 0.594], ["Ga", 0.6636, 0.832, 0.5978], ["Ga", 0.4871, 0.9888, 0.5972], ["Ga", 0.6651, 0.3275, 0.593], ["Ga", 0.8333, 0.6684, 0.59], ["Ga", 0.8393, 0.1647, 0.5957], ["N", 0.1612, 0.6663, 0.5831], ["N", 0.3313, 0.0024, 0.5811], ["N", 0.1674, 0.1658, 0.5855], ["N", 0.3282, 0.4979, 0.5808], ["N", 0.4959, 0.8279, 0.5828], ["N", 0.503, 0.336, 0.5809], ["N", 0.6644, 0.6656, 0.5831], ["N", 0.831, 0.9938, 0.5826], ["N", 0.6638, 0.1571, 0.5843], ["N", 0.8291, 0.4993, 0.5812], ["N", 0.9998, 0.8322, 0.581], ["N", 0.9987, 0.3342, 0.5807], ["Ga", 0.1664, 0.6668, 0.5411], ["Ga", 0.3337, 0.0008, 0.5404], ["Ga", 0.1669, 0.1662, 0.542], ["Ga", 0.332, 0.4999, 0.5402], ["Ga", 0.4995, 0.8326, 0.5414], ["Ga", 0.4998, 0.3334, 0.54], ["Ga", 0.6652, 0.6671, 0.5405], ["Ga", 0.833, 0.9985, 0.5414], ["Ga", 0.6661, 0.1637, 0.5414], ["Ga", 0.8332, 0.4995, 0.5396], ["Ga", 0.0015, 0.8347, 0.5399], ["Ga", 0.0, 0.3333, 0.5401], ["N", 0.0, 0.5, 0.5272], ["N", 0.1667, 0.8333, 0.5272], ["N", 0.0, 0.0, 0.5272], ["N", 0.1667, 0.3333, 0.5272], ["N", 0.3333, 0.6667, 0.5272], ["N", 0.3333, 0.1667, 0.5272], ["N", 0.5, 0.5, 0.5272], ["N", 0.6667, 0.8333, 0.5272], ["N", 0.5, 0.0, 0.5272], ["N", 0.6667, 0.3333, 0.5272], ["N", 0.8333, 0.6667, 0.5272], ["N", 0.8333, 0.1667, 0.5272], ["Ga", 0.0, 0.5, 0.4857], ["Ga", 0.1667, 0.8333, 0.4857], ["Ga", 0.0, 0.0, 0.4857], ["Ga", 0.1667, 0.3333, 0.4857], ["Ga", 0.3333, 0.6667, 0.4857], ["Ga", 0.3333, 0.1667, 0.4857], ["Ga", 0.5, 0.5, 0.4857], ["Ga", 0.6667, 0.8333, 0.4857], ["Ga", 0.5, 0.0, 0.4857], ["Ga", 0.6667, 0.3333, 0.4857], ["Ga", 0.8333, 0.6667, 0.4857], ["Ga", 0.8333, 0.1667, 0.4857], ["N", 0.1667, 0.6667, 0.4721], ["N", 0.3333, 1.0, 0.4721], ["N", 0.1667, 0.1667, 0.4721], ["N", 0.3333, 0.5, 0.4721], ["N", 0.5, 0.8333, 0.4721], ["N", 0.5, 0.3333, 0.4721], ["N", 0.6667, 0.6667, 0.4721], ["N", 0.8333, 1.0, 0.4721], ["N", 0.6667, 0.1667, 0.4721], ["N", 0.8333, 0.5, 0.4721], ["N", 0.0, 0.8333, 0.4721], ["N", 1.0, 0.3333, 0.4721], ["Ga", 0.1667, 0.6667, 0.4305], ["Ga", 0.3333, 1.0, 0.4305], ["Ga", 0.1667, 0.1667, 0.4305], ["Ga", 0.3333, 0.5, 0.4305], ["Ga", 0.5, 0.8333, 0.4305], ["Ga", 0.5, 0.3333, 0.4305], ["Ga", 0.6667, 0.6667, 0.4305], ["Ga", 0.8333, 1.0, 0.4305], ["Ga", 0.6667, 0.1667, 0.4305], ["Ga", 0.8333, 0.5, 0.4305], ["Ga", 0.0, 0.8333, 0.4305], ["Ga", 1.0, 0.3333, 0.4305], ["N", 0.0, 0.5, 0.4169], ["N", 0.1667, 0.8333, 0.4169], ["N", 0.0, 0.0, 0.4169], ["N", 0.1667, 0.3333, 0.4169], ["N", 0.3333, 0.6667, 0.4169], ["N", 0.3333, 0.1667, 0.4169], ["N", 0.5, 0.5, 0.4169], ["N", 0.6667, 0.8333, 0.4169], ["N", 0.5, 0.0, 0.4169], ["N", 0.6667, 0.3333, 0.4169], ["N", 0.8333, 0.6667, 0.4169], ["N", 0.8333, 0.1667, 0.4169], ["Ga", 0.0, 0.5, 0.3753], ["Ga", 0.1667, 0.8333, 0.3753], ["Ga", 0.0, 0.0, 0.3753], ["Ga", 0.1667, 0.3333, 0.3753], ["Ga", 0.3333, 0.6667, 0.3753], ["Ga", 0.3333, 0.1667, 0.3753], ["Ga", 0.5, 0.5, 0.3753], ["Ga", 0.6667, 0.8333, 0.3753], ["Ga", 0.5, 0.0, 0.3753], ["Ga", 0.6667, 0.3333, 0.3753], ["Ga", 0.8333, 0.6667, 0.3753], ["Ga", 0.8333, 0.1667, 0.3753], ["N", 0.1667, 0.6667, 0.3617], ["N", 0.3333, 1.0, 0.3617], ["N", 0.1667, 0.1667, 0.3617], ["N", 0.3333, 0.5, 0.3617], ["N", 0.5, 0.8333, 0.3617], ["N", 0.5, 0.3333, 0.3617], ["N", 0.6667, 0.6667, 0.3617], ["N", 0.8333, 1.0, 0.3617], ["N", 0.6667, 0.1667, 0.3617], ["N", 0.8333, 0.5, 0.3617], ["N", 0.0, 0.8333, 0.3617], ["N", 1.0, 0.3333, 0.3617], ["H", 0.3333, 1.0, 0.3401], ["H", 0.1667, 0.1667, 0.3401], ["H", 0.3333, 0.5, 0.3401], ["H", 0.5, 0.8333, 0.3401], ["H", 0.6667, 0.6667, 0.3401], ["H", 0.6667, 0.1667, 0.3401], ["H", 0.8333, 0.5, 0.3401], ["H", 0.0, 0.8333, 0.3401], ["H", 1.0, 0.3333, 0.3401], ["Ga", 0.9913, 0.5017, 0.9976], ["Ga", 0.1718, 0.8417, 0.9978], ["Ga", 0.9977, 0.0003, 0.0005], ["Ga", 0.1652, 0.3343, 0.0004], ["Ga", 0.3334, 0.6639, 0.9994], ["Ga", 0.332, 0.1664, 0.0041], ["Ga", 0.4965, 0.4963, 0.9989], ["Ga", 0.6654, 0.8301, 0.9979], ["Ga", 0.5052, 0.0049, 0.0012], ["Ga", 0.6608, 0.3298, 0.0021], ["Ga", 0.8321, 0.6648, 0.0015], ["Ga", 0.8332, 0.1662, 0.0005], ["N", 0.1633, 0.6685, 0.0107], ["N", 0.3363, 0.9997, 0.0145], ["N", 0.1631, 0.1676, 0.0149], ["N", 0.3311, 0.4971, 0.0138], ["N", 0.4991, 0.833, 0.0126], ["N", 0.4972, 0.3338, 0.0152], ["N", 0.664, 0.6644, 0.0132], ["N", 0.8293, 0.9974, 0.0138], ["N", 0.6716, 0.1686, 0.0152], ["N", 0.8292, 0.4975, 0.0144], ["N", 0.0017, 0.8349, 0.0125], ["N", 0.9993, 0.3389, 0.0124], ["Ga", 0.166, 0.6669, 0.0538], ["Ga", 0.3337, 0.9991, 0.0557], ["Ga", 0.1656, 0.167, 0.0558], ["Ga", 0.3333, 0.4993, 0.0551], ["Ga", 0.5004, 0.8331, 0.0545], ["Ga", 0.5002, 0.3344, 0.0559], ["Ga", 0.6659, 0.6665, 0.0547], ["Ga", 0.8322, 0.9992, 0.055], ["Ga", 0.6678, 0.1669, 0.0559], ["Ga", 0.8333, 0.4995, 0.0554], ["Ga", 0.0009, 0.834, 0.0547], ["Ga", 0.9999, 0.3346, 0.0546], ["N", 0.0, 0.5, 0.0688], ["N", 0.1667, 0.8333, 0.0688], ["N", 0.0, 0.0, 0.0688], ["N", 0.1667, 0.3333, 0.0688], ["N", 0.3333, 0.6667, 0.0688], ["N", 0.3333, 0.1667, 0.0688], ["N", 0.5, 0.5, 0.0688], ["N", 0.6667, 0.8333, 0.0688], ["N", 0.5, 0.0, 0.0688], ["N", 0.6667, 0.3333, 0.0688], ["N", 0.8333, 0.6667, 0.0688], ["N", 0.8333, 0.1667, 0.0688], ["Ga", 0.0, 0.5, 0.1103], ["Ga", 0.1667, 0.8333, 0.1103], ["Ga", 0.0, 0.0, 0.1103], ["Ga", 0.1667, 0.3333, 0.1103], ["Ga", 0.3333, 0.6667, 0.1103], ["Ga", 0.3333, 0.1667, 0.1103], ["Ga", 0.5, 0.5, 0.1103], ["Ga", 0.6667, 0.8333, 0.1103], ["Ga", 0.5, 0.0, 0.1103], ["Ga", 0.6667, 0.3333, 0.1103], ["Ga", 0.8333, 0.6667, 0.1103], ["Ga", 0.8333, 0.1667, 0.1103], ["N", 0.1667, 0.6667, 0.1239], ["N", 0.3333, 1.0, 0.1239], ["N", 0.1667, 0.1667, 0.1239], ["N", 0.3333, 0.5, 0.1239], ["N", 0.5, 0.8333, 0.1239], ["N", 0.5, 0.3333, 0.1239], ["N", 0.6667, 0.6667, 0.1239], ["N", 0.8333, 1.0, 0.1239], ["N", 0.6667, 0.1667, 0.1239], ["N", 0.8333, 0.5, 0.1239], ["N", 0.0, 0.8333, 0.1239], ["N", 1.0, 0.3333, 0.1239], ["Ga", 0.1667, 0.6667, 0.1655], ["Ga", 0.3333, 1.0, 0.1655], ["Ga", 0.1667, 0.1667, 0.1655], ["Ga", 0.3333, 0.5, 0.1655], ["Ga", 0.5, 0.8333, 0.1655], ["Ga", 0.5, 0.3333, 0.1655], ["Ga", 0.6667, 0.6667, 0.1655], ["Ga", 0.8333, 1.0, 0.1655], ["Ga", 0.6667, 0.1667, 0.1655], ["Ga", 0.8333, 0.5, 0.1655], ["Ga", 0.0, 0.8333, 0.1655], ["Ga", 1.0, 0.3333, 0.1655], ["N", 0.0, 0.5, 0.1791], ["N", 0.1667, 0.8333, 0.1791], ["N", 0.0, 0.0, 0.1791], ["N", 0.1667, 0.3333, 0.1791], ["N", 0.3333, 0.6667, 0.1791], ["N", 0.3333, 0.1667, 0.1791], ["N", 0.5, 0.5, 0.1791], ["N", 0.6667, 0.8333, 0.1791], ["N", 0.5, 0.0, 0.1791], ["N", 0.6667, 0.3333, 0.1791], ["N", 0.8333, 0.6667, 0.1791], ["N", 0.8333, 0.1667, 0.1791], ["Ga", 0.0, 0.5, 0.2207], ["Ga", 0.1667, 0.8333, 0.2207], ["Ga", 0.0, 0.0, 0.2207], ["Ga", 0.1667, 0.3333, 0.2207], ["Ga", 0.3333, 0.6667, 0.2207], ["Ga", 0.3333, 0.1667, 0.2207], ["Ga", 0.5, 0.5, 0.2207], ["Ga", 0.6667, 0.8333, 0.2207], ["Ga", 0.5, 0.0, 0.2207], ["Ga", 0.6667, 0.3333, 0.2207], ["Ga", 0.8333, 0.6667, 0.2207], ["Ga", 0.8333, 0.1667, 0.2207], ["N", 0.1667, 0.6667, 0.2343], ["N", 0.3333, 1.0, 0.2343], ["N", 0.1667, 0.1667, 0.2343], ["N", 0.3333, 0.5, 0.2343], ["N", 0.5, 0.8333, 0.2343], ["N", 0.5, 0.3333, 0.2343], ["N", 0.6667, 0.6667, 0.2343], ["N", 0.8333, 1.0, 0.2343], ["N", 0.6667, 0.1667, 0.2343], ["N", 0.8333, 0.5, 0.2343], ["N", 0.0, 0.8333, 0.2343], ["N", 1.0, 0.3333, 0.2343], ["H", 0.3333, 1.0, 0.2559], ["H", 0.1667, 0.1667, 0.2559], ["H", 0.3333, 0.5, 0.2559], ["H", 0.5, 0.8333, 0.2559], ["H", 0.6667, 0.6667, 0.2559], ["H", 0.6667, 0.1667, 0.2559], ["H", 0.8333, 0.5, 0.2559], ["H", 0.0, 0.8333, 0.2559], ["H", 1.0, 0.3333, 0.2559], ["O", 0.9637, 0.9045, 0.8278], ["O", 0.9239, 0.442, 0.631], ["O", 0.1884, 0.3458, 0.903], ["O", 0.7301, 0.9777, 0.7796], ["B", 0.4817, 0.3905, 0.8802], ["B", 0.0026, 0.2431, 0.8022], ["B", 0.3203, 0.6841, 0.9385], ["O", 0.6996, 0.8229, 0.9026], ["Y", 0.3209, 0.6081, 0.7853], ["B", 0.9603, 0.1857, 0.6961], ["B", 0.5705, 0.2383, 0.7756], ["O", 0.1397, 0.3602, 0.6355], ["B", 0.0136, 0.9871, 0.6963], ["B", 0.034, 0.5948, 0.8675], ["B", 0.4043, 0.9811, 0.8557], ["O", 0.789, 0.5114, 0.9219], ["O", 0.7332, 0.8095, 0.8085], ["B", 0.7409, 0.8606, 0.8756], ["O", 0.7651, 0.7801, 0.857], ["O", 0.2931, 0.8699, 0.7475], ["B", 0.3494, 0.8672, 0.8093], ["O", 0.6303, 0.6289, 0.6598], ["O", 0.4271, 0.1902, 0.6319], ["B", 0.9288, 0.9082, 0.7462], ["B", 0.731, 0.479, 0.7582], ["B", 0.7573, 0.8733, 0.7816], ["Y", 0.6545, 0.9716, 0.9299], ["O", 0.9663, 0.4738, 0.8839], ["O", 0.3434, 0.5256, 0.8246], ["O", 0.4454, 0.2226, 0.7722], ["Y", 0.7498, 0.1529, 0.7525], ["O", 0.7615, 0.1968, 0.8579], ["O", 0.0426, 0.9854, 0.7616], ["B", 0.2496, 0.0301, 0.9489], ["O", 0.504, 0.4684, 0.9047], ["O", 0.0906, 0.9399, 0.6775], ["Y", 0.7284, 0.3395, 0.8882], ["O", 0.1865, 0.0896, 0.8162], ["O", 0.2511, 0.0702, 0.712], ["O", 0.5794, 0.3737, 0.8674], ["B", 0.8136, 0.4249, 0.646], ["B", 0.0559, 0.6085, 0.7134], ["O", 0.3081, 0.0258, 0.8502], ["O", 0.9822, 0.1174, 0.814], ["B", 0.2313, 0.3366, 0.8762], ["B", 0.9185, 0.6276, 0.6758], ["O", 0.634, 0.1813, 0.9223], ["B", 0.5687, 0.5901, 0.7468], ["O", 0.9807, 0.2848, 0.6754], ["O", 0.3249, 0.6171, 0.9623], ["O", 0.0792, 0.6016, 0.7881], ["O", 0.5365, 0.3835, 0.6653], ["O", 0.4867, 0.4767, 0.9603], ["B", 0.8537, 0.5432, 0.9473], ["O", 0.4838, 0.5976, 0.7659], ["O", 0.2675, 0.4957, 0.676], ["O", 0.147, 0.5998, 0.6952], ["O", 0.7995, 0.8277, 0.7588], ["O", 0.9089, 0.1658, 0.631], ["B", 0.2302, 0.9948, 0.6894], ["B", 0.5002, 0.6832, 0.7061], ["B", 0.2565, 0.0193, 0.8238], ["O", 0.8226, 0.4881, 0.6709], ["Y", 0.2579, 0.8525, 0.9079], ["O", 0.5418, 0.7604, 0.6815], ["O", 0.4419, 0.4683, 0.6311], ["O", 0.9762, 0.6608, 0.7025], ["O", 0.5537, 0.0509, 0.9633], ["O", 0.6301, 0.3001, 0.9641], ["O", 0.6894, 0.337, 0.7579], ["O", 0.977, 0.928, 0.6337], ["O", 0.4237, 0.8494, 0.7852], ["B", 0.8207, 0.8304, 0.8305], ["O", 0.3402, 0.3105, 0.8726], ["O", 0.8317, 0.6405, 0.9625], ["B", 0.9898, 0.5752, 0.7656], ["O", 0.3645, 0.6432, 0.7157], ["O", 0.1996, 0.6234, 0.9226], ["O", 0.3186, 0.9639, 0.6749], ["O", 0.6689, 0.8193, 0.9593], ["O", 0.8918, 0.2446, 0.7918], ["B", 0.2352, 0.4955, 0.6482], ["Y", 0.2589, 0.041, 0.7574], ["B", 0.5342, 0.4962, 0.653], ["O", 0.1237, 0.292, 0.9593], ["B", 0.605, 0.1829, 0.9502], ["O", 0.6747, 0.3329, 0.6344], ["O", 0.1076, 0.7243, 0.8773], ["O", 0.1362, 0.3625, 0.803], ["B", 0.0028, 0.2657, 0.6479], ["O", 0.3096, 0.1499, 0.9655], ["O", 0.6417, 0.5217, 0.7516], ["B", 0.7972, 0.1218, 0.8756], ["O", 0.6108, 0.1629, 0.7919], ["O", 0.0446, 0.5593, 0.7405], ["O", 0.9337, 0.8987, 0.7166], ["Y", 0.0362, 0.4036, 0.9211], ["O", 0.2487, 0.7281, 0.8211], ["O", 0.5822, 0.6438, 0.7195], ["B", 0.1083, 0.639, 0.8169], ["O", 0.4429, 0.9738, 0.8818], ["B", 0.9971, 0.1596, 0.9596], ["B", 0.2598, 0.5817, 0.6962], ["Y", 0.3291, 0.3078, 0.9321], ["O", 0.6407, 0.827, 0.6358], ["O", 0.5425, 0.9899, 0.743], ["O", 0.2556, 0.0569, 0.9208], ["Y", 0.6878, 0.0626, 0.8188], ["O", 0.941, 0.4939, 0.9578], ["O", 0.8941, 0.1745, 0.72], ["O", 0.4066, 0.9211, 0.632], ["O", 0.757, 0.9867, 0.864], ["O", 0.8727, 0.1641, 0.9604], ["B", 0.4223, 0.9065, 0.7562], ["O", 0.9452, 0.717, 0.6538], ["O", 0.8656, 0.5704, 0.7674], ["Y", 0.659, 0.6366, 0.933], ["O", 0.1722, 0.8789, 0.6342], ["O", 0.0017, 0.0407, 0.962], ["O", 0.0201, 0.1056, 0.6876], ["B", 0.5344, 0.2943, 0.6455], ["O", 0.2766, 0.9453, 0.8026], ["O", 0.0152, 0.5711, 0.8375], ["O", 0.2779, 0.6108, 0.6329], ["O", 0.1612, 0.3424, 0.8529], ["O", 0.4545, 0.9419, 0.832], ["O", 0.4234, 0.8125, 0.9294], ["B", 0.0455, 0.0392, 0.8184], ["B", 0.6068, 0.7424, 0.6585], ["B", 0.2217, 0.4103, 0.8278], ["O", 0.2012, 0.8946, 0.9589], ["B", 0.0364, 0.8649, 0.6492], ["B", 0.3057, 0.9236, 0.6473], ["O", 0.8506, 0.162, 0.9017]]}, "structure_after_r2scan": {"lattice_angstrom": [[9.567, 5.524, 0.0], [-9.567, 5.524, 0.0], [0.0, 0.0, 47.077]], "sites_fractional": [["Ga", 0.9948, 0.496, 0.5954], ["Ga", 0.17, 0.8387, 0.596], ["Ga", 0.9988, 0.9977, 0.5995], ["Ga", 0.1658, 0.3359, 0.5952], ["Ga", 0.3296, 0.6629, 0.5963], ["Ga", 0.3428, 0.1714, 0.5966], ["Ga", 0.4957, 0.4991, 0.594], ["Ga", 0.6655, 0.8329, 0.5982], ["Ga", 0.492, 0.9913, 0.5974], ["Ga", 0.6664, 0.3284, 0.5936], ["Ga", 0.8356, 0.6698, 0.5905], ["Ga", 0.8435, 0.1663, 0.5965], ["N", 0.1622, 0.6671, 0.5835], ["N", 0.3339, 0.0031, 0.5815], ["N", 0.1693, 0.1672, 0.5852], ["N", 0.3304, 0.4988, 0.5808], ["N", 0.4977, 0.8286, 0.583], ["N", 0.5045, 0.3363, 0.581], ["N", 0.6667, 0.6672, 0.5829], ["N", 0.8337, 0.9948, 0.583], ["N", 0.6679, 0.1596, 0.5845], ["N", 0.8301, 0.5, 0.5814], ["N", 0.0027, 0.8338, 0.5818], ["N", 0.0015, 0.3359, 0.5809], ["Ga", 0.1663, 0.667, 0.5415], ["Ga", 0.3338, 0.0008, 0.5408], ["Ga", 0.1669, 0.1664, 0.5422], ["Ga", 0.3321, 0.4999, 0.5403], ["Ga", 0.4998, 0.8326, 0.5416], ["Ga", 0.4999, 0.3334, 0.5402], ["Ga", 0.6657, 0.6675, 0.5406], ["Ga", 0.8335, 0.9987, 0.5417], ["Ga", 0.6668, 0.164, 0.5416], ["Ga", 0.8332, 0.4996, 0.5398], ["Ga", 0.002, 0.8351, 0.5404], ["Ga", 0.0003, 0.3335, 0.5403], ["N", 0.0, 0.5, 0.5272], ["N", 0.1667, 0.8333, 0.5272], ["N", 0.0, 0.0, 0.5272], ["N", 0.1667, 0.3333, 0.5272], ["N", 0.3333, 0.6667, 0.5272], ["N", 0.3333, 0.1667, 0.5272], ["N", 0.5, 0.5, 0.5272], ["N", 0.6667, 0.8333, 0.5272], ["N", 0.5, 0.0, 0.5272], ["N", 0.6667, 0.3333, 0.5272], ["N", 0.8333, 0.6667, 0.5272], ["N", 0.8333, 0.1667, 0.5272], ["Ga", 0.0, 0.5, 0.4857], ["Ga", 0.1667, 0.8333, 0.4857], ["Ga", 0.0, 0.0, 0.4857], ["Ga", 0.1667, 0.3333, 0.4857], ["Ga", 0.3333, 0.6667, 0.4857], ["Ga", 0.3333, 0.1667, 0.4857], ["Ga", 0.5, 0.5, 0.4857], ["Ga", 0.6667, 0.8333, 0.4857], ["Ga", 0.5, 0.0, 0.4857], ["Ga", 0.6667, 0.3333, 0.4857], ["Ga", 0.8333, 0.6667, 0.4857], ["Ga", 0.8333, 0.1667, 0.4857], ["N", 0.1667, 0.6667, 0.4721], ["N", 0.3333, 1.0, 0.4721], ["N", 0.1667, 0.1667, 0.4721], ["N", 0.3333, 0.5, 0.4721], ["N", 0.5, 0.8333, 0.4721], ["N", 0.5, 0.3333, 0.4721], ["N", 0.6667, 0.6667, 0.4721], ["N", 0.8333, 1.0, 0.4721], ["N", 0.6667, 0.1667, 0.4721], ["N", 0.8333, 0.5, 0.4721], ["N", 0.0, 0.8333, 0.4721], ["N", 1.0, 0.3333, 0.4721], ["Ga", 0.1667, 0.6667, 0.4305], ["Ga", 0.3333, 1.0, 0.4305], ["Ga", 0.1667, 0.1667, 0.4305], ["Ga", 0.3333, 0.5, 0.4305], ["Ga", 0.5, 0.8333, 0.4305], ["Ga", 0.5, 0.3333, 0.4305], ["Ga", 0.6667, 0.6667, 0.4305], ["Ga", 0.8333, 1.0, 0.4305], ["Ga", 0.6667, 0.1667, 0.4305], ["Ga", 0.8333, 0.5, 0.4305], ["Ga", 0.0, 0.8333, 0.4305], ["Ga", 1.0, 0.3333, 0.4305], ["N", 0.0, 0.5, 0.4169], ["N", 0.1667, 0.8333, 0.4169], ["N", 0.0, 0.0, 0.4169], ["N", 0.1667, 0.3333, 0.4169], ["N", 0.3333, 0.6667, 0.4169], ["N", 0.3333, 0.1667, 0.4169], ["N", 0.5, 0.5, 0.4169], ["N", 0.6667, 0.8333, 0.4169], ["N", 0.5, 0.0, 0.4169], ["N", 0.6667, 0.3333, 0.4169], ["N", 0.8333, 0.6667, 0.4169], ["N", 0.8333, 0.1667, 0.4169], ["Ga", 0.0, 0.5, 0.3753], ["Ga", 0.1667, 0.8333, 0.3753], ["Ga", 0.0, 0.0, 0.3753], ["Ga", 0.1667, 0.3333, 0.3753], ["Ga", 0.3333, 0.6667, 0.3753], ["Ga", 0.3333, 0.1667, 0.3753], ["Ga", 0.5, 0.5, 0.3753], ["Ga", 0.6667, 0.8333, 0.3753], ["Ga", 0.5, 0.0, 0.3753], ["Ga", 0.6667, 0.3333, 0.3753], ["Ga", 0.8333, 0.6667, 0.3753], ["Ga", 0.8333, 0.1667, 0.3753], ["N", 0.1667, 0.6667, 0.3617], ["N", 0.3333, 1.0, 0.3617], ["N", 0.1667, 0.1667, 0.3617], ["N", 0.3333, 0.5, 0.3617], ["N", 0.5, 0.8333, 0.3617], ["N", 0.5, 0.3333, 0.3617], ["N", 0.6667, 0.6667, 0.3617], ["N", 0.8333, 1.0, 0.3617], ["N", 0.6667, 0.1667, 0.3617], ["N", 0.8333, 0.5, 0.3617], ["N", 0.0, 0.8333, 0.3617], ["N", 1.0, 0.3333, 0.3617], ["H", 0.3333, 1.0, 0.3401], ["H", 0.1667, 0.1667, 0.3401], ["H", 0.3333, 0.5, 0.3401], ["H", 0.5, 0.8333, 0.3401], ["H", 0.6667, 0.6667, 0.3401], ["H", 0.6667, 0.1667, 0.3401], ["H", 0.8333, 0.5, 0.3401], ["H", 0.0, 0.8333, 0.3401], ["H", 1.0, 0.3333, 0.3401], ["Ga", 0.9946, 0.503, 0.9976], ["Ga", 0.1739, 0.8429, 0.9977], ["Ga", 0.9989, 0.0008, 0.0003], ["Ga", 0.1661, 0.3349, 0.9999], ["Ga", 0.3335, 0.6652, 0.9991], ["Ga", 0.3326, 0.1669, 0.0041], ["Ga", 0.4987, 0.4979, 0.9989], ["Ga", 0.6671, 0.8308, 0.9981], ["Ga", 0.5071, 0.0065, 0.001], ["Ga", 0.6627, 0.3306, 0.0018], ["Ga", 0.8346, 0.6655, 0.0015], ["Ga", 0.8344, 0.1663, 0.0008], ["N", 0.1647, 0.6701, 0.0112], ["N", 0.3382, 0.001, 0.0146], ["N", 0.1642, 0.1687, 0.0147], ["N", 0.3324, 0.4985, 0.0134], ["N", 0.5, 0.8337, 0.0124], ["N", 0.4989, 0.3346, 0.015], ["N", 0.6663, 0.6649, 0.0132], ["N", 0.8311, 0.9978, 0.014], ["N", 0.6732, 0.1698, 0.0153], ["N", 0.8313, 0.4978, 0.0143], ["N", 0.0038, 0.8362, 0.0125], ["N", 0.001, 0.3394, 0.0125], ["Ga", 0.1661, 0.6672, 0.0538], ["Ga", 0.3339, 0.9991, 0.0556], ["Ga", 0.1657, 0.1673, 0.0556], ["Ga", 0.3333, 0.4994, 0.0548], ["Ga", 0.5003, 0.8332, 0.0543], ["Ga", 0.5004, 0.3346, 0.0557], ["Ga", 0.6661, 0.6665, 0.0546], ["Ga", 0.8324, 0.9992, 0.055], ["Ga", 0.6679, 0.1671, 0.0559], ["Ga", 0.8335, 0.4994, 0.0553], ["Ga", 0.0012, 0.8343, 0.0546], ["Ga", 0.0002, 0.3348, 0.0545], ["N", 0.0, 0.5, 0.0688], ["N", 0.1667, 0.8333, 0.0688], ["N", 0.0, 0.0, 0.0688], ["N", 0.1667, 0.3333, 0.0688], ["N", 0.3333, 0.6667, 0.0688], ["N", 0.3333, 0.1667, 0.0688], ["N", 0.5, 0.5, 0.0688], ["N", 0.6667, 0.8333, 0.0688], ["N", 0.5, 0.0, 0.0688], ["N", 0.6667, 0.3333, 0.0688], ["N", 0.8333, 0.6667, 0.0688], ["N", 0.8333, 0.1667, 0.0688], ["Ga", 0.0, 0.5, 0.1103], ["Ga", 0.1667, 0.8333, 0.1103], ["Ga", 0.0, 0.0, 0.1103], ["Ga", 0.1667, 0.3333, 0.1103], ["Ga", 0.3333, 0.6667, 0.1103], ["Ga", 0.3333, 0.1667, 0.1103], ["Ga", 0.5, 0.5, 0.1103], ["Ga", 0.6667, 0.8333, 0.1103], ["Ga", 0.5, 0.0, 0.1103], ["Ga", 0.6667, 0.3333, 0.1103], ["Ga", 0.8333, 0.6667, 0.1103], ["Ga", 0.8333, 0.1667, 0.1103], ["N", 0.1667, 0.6667, 0.1239], ["N", 0.3333, 1.0, 0.1239], ["N", 0.1667, 0.1667, 0.1239], ["N", 0.3333, 0.5, 0.1239], ["N", 0.5, 0.8333, 0.1239], ["N", 0.5, 0.3333, 0.1239], ["N", 0.6667, 0.6667, 0.1239], ["N", 0.8333, 1.0, 0.1239], ["N", 0.6667, 0.1667, 0.1239], ["N", 0.8333, 0.5, 0.1239], ["N", 0.0, 0.8333, 0.1239], ["N", 1.0, 0.3333, 0.1239], ["Ga", 0.1667, 0.6667, 0.1655], ["Ga", 0.3333, 1.0, 0.1655], ["Ga", 0.1667, 0.1667, 0.1655], ["Ga", 0.3333, 0.5, 0.1655], ["Ga", 0.5, 0.8333, 0.1655], ["Ga", 0.5, 0.3333, 0.1655], ["Ga", 0.6667, 0.6667, 0.1655], ["Ga", 0.8333, 1.0, 0.1655], ["Ga", 0.6667, 0.1667, 0.1655], ["Ga", 0.8333, 0.5, 0.1655], ["Ga", 0.0, 0.8333, 0.1655], ["Ga", 1.0, 0.3333, 0.1655], ["N", 0.0, 0.5, 0.1791], ["N", 0.1667, 0.8333, 0.1791], ["N", 0.0, 0.0, 0.1791], ["N", 0.1667, 0.3333, 0.1791], ["N", 0.3333, 0.6667, 0.1791], ["N", 0.3333, 0.1667, 0.1791], ["N", 0.5, 0.5, 0.1791], ["N", 0.6667, 0.8333, 0.1791], ["N", 0.5, 0.0, 0.1791], ["N", 0.6667, 0.3333, 0.1791], ["N", 0.8333, 0.6667, 0.1791], ["N", 0.8333, 0.1667, 0.1791], ["Ga", 0.0, 0.5, 0.2207], ["Ga", 0.1667, 0.8333, 0.2207], ["Ga", 0.0, 0.0, 0.2207], ["Ga", 0.1667, 0.3333, 0.2207], ["Ga", 0.3333, 0.6667, 0.2207], ["Ga", 0.3333, 0.1667, 0.2207], ["Ga", 0.5, 0.5, 0.2207], ["Ga", 0.6667, 0.8333, 0.2207], ["Ga", 0.5, 0.0, 0.2207], ["Ga", 0.6667, 0.3333, 0.2207], ["Ga", 0.8333, 0.6667, 0.2207], ["Ga", 0.8333, 0.1667, 0.2207], ["N", 0.1667, 0.6667, 0.2343], ["N", 0.3333, 1.0, 0.2343], ["N", 0.1667, 0.1667, 0.2343], ["N", 0.3333, 0.5, 0.2343], ["N", 0.5, 0.8333, 0.2343], ["N", 0.5, 0.3333, 0.2343], ["N", 0.6667, 0.6667, 0.2343], ["N", 0.8333, 1.0, 0.2343], ["N", 0.6667, 0.1667, 0.2343], ["N", 0.8333, 0.5, 0.2343], ["N", 0.0, 0.8333, 0.2343], ["N", 1.0, 0.3333, 0.2343], ["H", 0.3333, 1.0, 0.2559], ["H", 0.1667, 0.1667, 0.2559], ["H", 0.3333, 0.5, 0.2559], ["H", 0.5, 0.8333, 0.2559], ["H", 0.6667, 0.6667, 0.2559], ["H", 0.6667, 0.1667, 0.2559], ["H", 0.8333, 0.5, 0.2559], ["H", 0.0, 0.8333, 0.2559], ["H", 1.0, 0.3333, 0.2559], ["O", 0.9839, 0.9105, 0.8284], ["O", 0.9165, 0.4312, 0.6308], ["O", 0.2091, 0.3535, 0.9023], ["O", 0.7359, 0.9783, 0.7783], ["B", 0.4981, 0.3956, 0.879], ["B", 0.0227, 0.2461, 0.8021], ["B", 0.3231, 0.6908, 0.9377], ["O", 0.7104, 0.828, 0.9038], ["Y", 0.3371, 0.6139, 0.7831], ["B", 0.9697, 0.1843, 0.696], ["B", 0.5982, 0.2562, 0.7764], ["O", 0.1534, 0.3664, 0.6358], ["B", 0.0283, 0.9896, 0.6984], ["B", 0.0439, 0.6037, 0.8668], ["B", 0.4277, 0.9786, 0.8534], ["O", 0.8019, 0.5169, 0.9217], ["O", 0.7513, 0.837, 0.8124], ["B", 0.7607, 0.8706, 0.8774], ["O", 0.7904, 0.7921, 0.8594], ["O", 0.3034, 0.899, 0.7449], ["B", 0.3637, 0.8776, 0.8067], ["O", 0.6349, 0.6353, 0.6623], ["O", 0.4193, 0.197, 0.6328], ["B", 0.9612, 0.9351, 0.7501], ["B", 0.7587, 0.4961, 0.7573], ["B", 0.7781, 0.8871, 0.7841], ["Y", 0.6595, 0.9727, 0.9304], ["O", 0.9791, 0.4824, 0.8833], ["O", 0.3538, 0.5438, 0.8238], ["O", 0.4749, 0.246, 0.7735], ["Y", 0.7608, 0.1555, 0.752], ["O", 0.7797, 0.2039, 0.8584], ["O", 0.073, 0.034, 0.7634], ["B", 0.2594, 0.0304, 0.9488], ["O", 0.5182, 0.4628, 0.9052], ["O", 0.1041, 0.9402, 0.6796], ["Y", 0.7437, 0.3459, 0.8882], ["O", 0.207, 0.101, 0.8194], ["O", 0.2695, 0.0986, 0.711], ["O", 0.5962, 0.3781, 0.8666], ["B", 0.8104, 0.4234, 0.6461], ["B", 0.0813, 0.6201, 0.7122], ["O", 0.3299, 0.0244, 0.8503], ["O", 0.0, 0.1243, 0.8162], ["B", 0.2509, 0.3522, 0.8749], ["B", 0.9292, 0.6301, 0.6752], ["O", 0.6427, 0.1835, 0.9221], ["B", 0.597, 0.6089, 0.7476], ["O", 0.995, 0.2859, 0.6753], ["O", 0.307, 0.6161, 0.962], ["O", 0.0983, 0.6058, 0.7877], ["O", 0.5371, 0.3889, 0.6663], ["O", 0.4905, 0.4817, 0.9602], ["B", 0.8649, 0.5481, 0.9472], ["O", 0.5088, 0.6077, 0.7671], ["O", 0.2901, 0.5048, 0.6758], ["O", 0.1735, 0.6148, 0.6937], ["O", 0.8402, 0.8443, 0.7647], ["O", 0.9272, 0.1688, 0.6303], ["B", 0.2487, 0.0138, 0.69], ["B", 0.5246, 0.7043, 0.7077], ["B", 0.2781, 0.0294, 0.8242], ["O", 0.8246, 0.4934, 0.6701], ["Y", 0.2732, 0.8618, 0.9046], ["O", 0.5625, 0.7813, 0.6828], ["O", 0.4541, 0.4818, 0.6314], ["O", 0.9903, 0.6581, 0.7015], ["O", 0.5612, 0.0559, 0.9635], ["O", 0.6367, 0.3043, 0.9636], ["O", 0.7182, 0.3548, 0.7589], ["O", 0.0004, 0.9418, 0.6351], ["O", 0.4202, 0.8485, 0.7813], ["B", 0.8423, 0.8441, 0.8327], ["O", 0.3611, 0.3318, 0.8689], ["O", 0.8376, 0.6417, 0.9627], ["B", 0.0185, 0.5907, 0.7642], ["O", 0.3848, 0.6503, 0.7163], ["O", 0.2156, 0.6343, 0.9183], ["O", 0.3397, 0.9864, 0.6754], ["O", 0.6711, 0.8182, 0.9597], ["O", 0.9113, 0.2454, 0.7912], ["B", 0.2503, 0.502, 0.6484], ["Y", 0.2849, 0.0754, 0.757], ["B", 0.5405, 0.5047, 0.6541], ["O", 0.1223, 0.2914, 0.959], ["B", 0.6131, 0.1866, 0.9499], ["O", 0.6695, 0.3333, 0.6349], ["O", 0.1079, 0.7332, 0.8769], ["O", 0.1563, 0.3647, 0.802], ["B", 0.0175, 0.2685, 0.648], ["O", 0.3129, 0.1501, 0.9656], ["O", 0.6696, 0.5391, 0.7504], ["B", 0.8199, 0.1341, 0.8767], ["O", 0.6349, 0.1738, 0.7915], ["O", 0.0818, 0.5804, 0.7397], ["O", 0.9634, 0.9102, 0.7209], ["Y", 0.0565, 0.4142, 0.9194], ["O", 0.2616, 0.7466, 0.8209], ["O", 0.6149, 0.6789, 0.7218], ["B", 0.1253, 0.6491, 0.8164], ["O", 0.4646, 0.9621, 0.8792], ["B", 0.9967, 0.1581, 0.9594], ["B", 0.2837, 0.5929, 0.6958], ["Y", 0.3413, 0.309, 0.932], ["O", 0.6559, 0.8338, 0.6362], ["O", 0.552, 0.9996, 0.7413], ["O", 0.2743, 0.0601, 0.9206], ["Y", 0.7153, 0.0748, 0.8188], ["O", 0.9529, 0.5, 0.9577], ["O", 0.907, 0.1784, 0.72], ["O", 0.428, 0.9395, 0.6334], ["O", 0.7833, 0.9991, 0.8662], ["O", 0.8704, 0.1582, 0.9612], ["B", 0.4279, 0.9191, 0.7536], ["O", 0.9573, 0.7229, 0.6536], ["O", 0.8962, 0.5896, 0.7644], ["Y", 0.6685, 0.638, 0.9328], ["O", 0.1881, 0.884, 0.6357], ["O", 0.0046, 0.0407, 0.9618], ["O", 0.0226, 0.0987, 0.6875], ["B", 0.5299, 0.2985, 0.6461], ["O", 0.2989, 0.9648, 0.8013], ["O", 0.0314, 0.5787, 0.8369], ["O", 0.2861, 0.6171, 0.6334], ["O", 0.1766, 0.3617, 0.8527], ["O", 0.4776, 0.9494, 0.8285], ["O", 0.4303, 0.8211, 0.9314], ["B", 0.0656, 0.0472, 0.8201], ["B", 0.6194, 0.7535, 0.6597], ["B", 0.2362, 0.4237, 0.827], ["O", 0.2057, 0.8955, 0.9589], ["B", 0.0536, 0.8722, 0.6505], ["B", 0.3246, 0.939, 0.6484], ["O", 0.8741, 0.1812, 0.9027]]}, "definitions": "The barrier for holes is the channel's valence edge less the insulator's, and that for electrons is the insulator's conduction edge less the channel's. By our own rule, the glass's valence edge passes over one filled level for every 20 anions, which in oxides usually puts it 0.2 to 0.7 eV under the highest, and with nitrogen can put it further. Its conduction edge passes over up to as many empty levels that are spread over fewer than ten atoms.", "run_times": ["r²SCAN and HSE06 on the channel's crystal (4 atoms): 11 s on 16 vCPUs (Intel Xeon).", "melt, quench and vibrations of the glass with PET-MAD, 6 runs (125 atoms): 1,165 to 4,901 s each on 4 vCPUs (AMD EPYC, Intel Xeon).", "r²SCAN relaxation of the glass in the DFT code, 6 runs (125 atoms): 415 to 744 s each on 16 vCPUs (AMD EPYC, Intel Xeon).", "levels of the glass in the DFT code, once with HSE06 and twice with dielectric-dependent PBE0, 6 runs (125 atoms): 225 to 675 s each on 16 vCPUs (AMD EPYC, Intel Xeon).", "melt and quench of the insulator on the channel with PET-MAD, 10 runs (302 atoms): 1,506 to 2,390 s each on 16 vCPUs (AMD EPYC).", "r²SCAN relaxation of the stack in the DFT code, 10 runs (392 atoms): 441 to 1,393 s each on 16 vCPUs (AMD EPYC, Intel Xeon)."]}